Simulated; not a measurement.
{"formula": "Ba2MgSi2O7", "space_group": "C2/c", "property": "point defect", "of": {"defect": "Ba vacancy"}, "method": {"name": "r²SCAN supercell at one k-point, searched from several starting structures in PBEsol, corrected for its size, and set against HSE06's band edges", "program": "VASP 6.6.1, with our DFT code for the band edges and the permittivity, and pydefect 0.10.1 for the correction", "known_error": "This sort of defect wasn't checked systematically, but donors' levels deeper than 0.1 eV were 0.4 eV from measured ones on average, and anion vacancies' 0.6 eV, and localised holes were up to 0.8 eV too deep; formation energies were 0.5 eV off for Schottky and Frenkel pairs, nearly all in halides, and a like calculation of neutral oxygen vacancies was 0.8 eV off."}, "notes": ["Charges from +2 to −2 were calculated, in a supercell of 72 atoms whose images lie 9.6 Å apart. There, at one mean-value k-point, away from Γ, VASP relaxed 54 defect structures with PBEsol, and then, with r²SCAN, the best at each charge that the defect held. A relaxation stops, often at its first step in the second functional, once it is predicted to gain under 4 meV more in the first or 8 meV in the second, and that gain is counted. One that runs out of steps may have up to 50 meV left. The size correction (after Kumagai and Oba) uses a static permittivity of 7.3 to 9.7 by axis.", "At a charge of 0 or above, the vacancy's holes can bond the anions around it in many ways. So further starting structures brought those anions together, or moved one towards the empty site. The most promising new structures, if any, were also relaxed in r²SCAN, and count where it finds them clearly lower. A still lower one isn't ruled out.", "The remaining notes are on the crystal's structure and ground state.", "The gap in r²SCAN is typically 20 to 30% too narrow, by our tests."], "caution": "Some of these results are doubtful; see the notes after them.", "values": {"host_band_gap_eV": 6.25, "stable_charges": [0, -1, -2], "further_charges_may_be_stable": true, "transition_levels": [{"charges": "0/-1", "above_valence_band_eV": null, "below_conduction_band_eV": null}, {"charges": "-1/-2", "above_valence_band_eV": 2.22, "below_conduction_band_eV": 4.03, "kind": "hole localised at the defect"}], "formation_energy_with_fermi_level_at_valence_band_top_eV": {"+1": 5.61, "0": 5.04, "-1": 5.35, "-2": 7.57}, "formation_energy_with_fermi_level_in_mid_gap_eV": 1.32, "growth_for_these_energies": {"favours_the_defect": "most", "chemical_potentials_from_elements_at_0_K_eV": {"Ba": -5.95}, "in_equilibrium_with": ["O₂ gas at 1000 K and 1 bar", "solid Mg₂SiO₄ from the Materials Project", "solid BaSi₂O₅ from the Materials Project"]}, "opposite_growth": {"chemical_potentials_from_elements_at_0_K_eV": {"Ba": -1.57}, "in_equilibrium_with": ["elemental Si", "solid MgO from the Materials Project", "solid Ba₂SiO₄ from the Materials Project"], "adds_to_formation_energy_eV": 4.38}, "unpaired_electrons": {"0": 0, "-1": 1, "-2": 0}, "capture_of_a_carrier": {"charge_before": -1, "captures": "electron", "zero_phonon_line_eV": 4.03, "relaxation_energy_eV": 1.33, "mean_phonon_energy_meV": 69, "huang_rhys_factor": 19.3, "classical_barrier_to_nonradiative_capture_eV": 1.38, "emission_peak_if_radiative_eV": 2.71, "emission_width_at_300_K_eV": 0.76}}, "structure": {"cell": {"a": 8.429, "b": 10.739, "c": 8.463, "beta": 110.77}, "sites": [["Ba", "8f", 0.2264, 0.0437, 0.4742], ["Mg", "4e", 0, 0.7417, 0.25], ["Si", "8f", 0.1145, 0.2835, 0.1367], ["O", "4e", 0, 0.3343, 0.25], ["O", "8f", 0.0291, 0.3523, 0.9551], ["O", "8f", 0.1105, 0.1337, 0.132], ["O", "8f", 0.1983, 0.1567, 0.7673]], "relaxed_in": "r²SCAN", "starting_structure": "a calculated one from the Materials Project"}, "ground_state": {"method": "r²SCAN", "program": "our DFT code", "energy_above_hull_meV_per_atom": 0, "magnetic_order": "none"}, "notes_on_the_results": {"notes": ["Aligned by the mean electrostatic potential, HSE06's valence-band top lies 0.81 eV below r²SCAN's, and its conduction-band bottom 0.25 eV above r²SCAN's, whose gap is 5.19 eV with the supercell's settings. Unless it is said below, a deep level stays put while those edges move, so its depth changes by that edge's shift.", "The level (0/−1) isn't settled, since if the localised hole comes out too deep, it comes out too near the valence band. The crossing (0/−2) doesn't depend on that, and lies 1.27 eV above the valence-band top. At the level (−1/−2) the hole is localised on a single O (one with 1 Ba, 1 Mg and 1 Si neighbours). Its energy is taken from the orbital that it empties, in the distorted cell with that orbital filled, since r²SCAN would spread it out, and moves with the valence-band top from r²SCAN to HSE06.", "At a charge of −2, its 8 nearest O (at first 2.70 to 2.94 Å away) move by 0.1 to 0.4 Å outwards. At a charge of 0, one O atom nearby moves 1.2 Å, and then has 1 O at 1.51 Å and 1 Si at 1.73 Å, while 3 other O atoms move 0.6 to 0.9 Å. At a charge of −1 the defect has the localised hole. 76% of its orbital is on one O, with 15% in all on two more O nearby. The first O's bond to Si, of 1.61 Å, lengthens by 0.07 Å, its bond to Mg, of 1.92 Å, lengthens by 0.13 Å, and its bond to Ba, of 2.72 Å, lengthens by 0.34 Å.", "At a charge of −1 the defect can capture an electron from the conduction-band bottom, which frees 4.03 eV. The atoms then move, by 3.6 amu^½ Å in mass-weighted distance, and give 1.33 eV to phonons, so the emission peaks at 2.71 eV. Of that relaxation, 0.34 eV is the correction for the cell's size, mostly for the ions' polarisation beyond it. The motion and its forces are only those within the cell. By the forces that set off that motion, the phonons' mean energy is 69 meV, and so the Huang–Rhys factor is 19. That makes the band 0.71 eV wide at half its height in the cold, and 0.76 eV at 300 K. The two states' parabolas cross 1.4 eV up, which is the classical barrier to capture without light. Any error in HSE06's gap passes into these energies. Stiff modes rule the phonons' mean energy, so the Huang–Rhys factor is a lower bound. In our tests in GaN, this method's emission peaks were 0.15 to 0.9 eV too low.", "With the Fermi level at the valence-band top, Mg on Ba's site and a distant vacancy of Mg together cost 2.0 eV less, so there this vacancy may turn into such a pair. By this method a hole also traps itself in the perfect crystal, by 0.79 eV, so no more than the rest of its depth binds it to the defect.", "These numbers aren't settled, and are only for information. Counted from the valence-band top, the runs put the level (0/−1) at 0.31 eV.", "O₂ is taken as no richer than at 1000 K and 1 bar, and all else is at 0 K. With the Fermi level less than 2.47 eV below the conduction-band bottom its energy is below zero, so it would form until it had pushed the Fermi level back.", "The charge −1 may not be stable, since its hole moves with a band edge that may lie far beyond HSE06's. Only the nearest neighbours are listed, so longer bonds may be left out. HSE06 often makes so wide a gap too narrow, by a few tenths of an eV or, in the widest, by over 2 eV, so levels may lie further from one edge or both than is given, and one just inside the true gap may be missed. The edges' error also passes into the formation energies of charged states, and of those with a shallow or localised carrier.", "Another form of this crystal is 1 meV per atom lower, so this one may be unstable to a distortion that this supercell can't hold."]}, "run_times": {"this_property": ["Our DFT code, r²SCAN single point (24 atoms, 30 k-points): 12 s on 4 vCPUs (AMD EPYC).", "Our DFT code, HSE06 single point with band energies (24 atoms, 18 k-points, bands at 1 k-point): 72 s on 16 vCPUs (AMD EPYC).", "Our DFT code, r²SCAN single point with band energies (24 atoms, 63 k-points, bands at 4 k-points): 9 s on 16 vCPUs (AMD EPYC).", "Our DFT code, r²SCAN DFPT Γ-point phonons, permittivity and Born charges with their ground state (24 atoms, 30 k-points, further k-points of its own for the field's response): 49 s on 16 vCPUs (AMD EPYC).", "pydefect, finite-size charge corrections, 46 runs: 1 to 6 s each on 4 vCPUs, summing to 1.9 min.", "Its runs, timed or not, include those on the perfect crystal, and any on an element, but not those behind its hull of competing phases."]}}